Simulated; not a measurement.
{"formula": "CaZn2Al5", "space_group": "Immm", "property": "orbital make-up of the electronic states", "method": {"name": "r²SCAN, with Löwdin's projections of the states", "program": "our DFT code", "known_error": "In our tests on 61 crystals, our DFT code and VASP agreed within 0.05 eV on a centre and 1 point on a share nine times in ten, but another choice of orbitals often changes a share by 10 to 60% of itself, and typically moves a centre by 0.1 eV, or by 0.3 for an early metal's d and 0.7 for a metal's p."}, "notes": ["Our DFT code projects the states on free atoms' orbitals, made orthogonal by Löwdin's method, and our own script averages over energy, so counts and shares are approximate.", "A shell's centre is the mean energy of the middle 80% of its filled states, over all its element's atoms, and its marks are the means around their 10% and 90% points. Its count includes its share of the bonds, so a formally empty shell has one too.", "In our tests against measurement (in arXiv:1505.05245 and arXiv:2007.11150), r²SCAN put the d states of Zn and Cd 1.6 to 3.2 eV too high.", "Energies are from the Fermi level, and states are counted down to −17 eV. A shell may have gaps between its marks, so its centre is a mean and needn't be a level. Weight in a distant band can pull a mark far out, and the centre too.", "Densities of states are of both spins, and are converged to about 5%, except beside narrow peaks and in dips. Those at the Fermi level are averaged over about 0.1 eV, so beside a steep edge they take in its tail.", "The empty d shell of Ca is projected on for the shares, and not for the counts.", "The d shell of Ca is wide enough to take in part of the neighbours' states, so its weight at the Fermi level can be too high."], "caution": "Some of these results are doubtful; see the notes after them.", "structure": {"cell": {"a": 4.05, "b": 7.365, "c": 9.801}, "sites": [["Ca", "2a", 0, 0, 0], ["Zn", "4j", 0.5, 0, 0.2408], ["Al", "2d", 0.5, 0, 0.5], ["Al", "8l", 0, 0.1853, 0.3571]], "relaxed_in": "r²SCAN", "starting_structure": "a calculated one from the Alexandria database"}, "values": {"filled_shells": {"Zn 3d": {"electrons_per_atom": 9.9, "centre_eV": -8.41, "lower_mark_eV": -8.6, "upper_mark_eV": -8.2}, "Al 3p": {"electrons_per_atom": 2.5, "centre_eV": -4.09, "lower_mark_eV": -8.5, "upper_mark_eV": -1.1}}, "states_at_the_fermi_level_per_eV_per_atom": 0.25, "mean_states_per_eV_per_atom_in_ranges_from_the_fermi_level": {"−1.5 to 0 eV": 0.25, "−0.3 to 0 eV": 0.21, "0 to 0.3 eV": 0.42, "0 to 1.5 eV": 0.48}, "shares_at_the_fermi_level_percent": {"Al 3p": 40, "Ca 3d": 10, "Zn 3d": 1, "the rest": 49}, "states_at_the_fermi_level_per_eV_per_atom_of_its_element": {"Ca 3d": 0.2, "Zn 3d": 0.012, "Al 3p": 0.16}}, "ground_state": {"method": "r²SCAN", "program": "our DFT code", "energy_above_hull_meV_per_atom": 55, "magnetic_order": "none"}, "notes_on_the_results": {"notes": ["Within 1.5 eV of the Fermi level the density of states, per eV and atom and averaged over about 0.1 eV, is highest (0.55) at +1.45 eV. Within 1.5 eV of the Fermi level it is lowest (0.21) at −0.10 eV.", "The rest of the states lies in shells that aren't named, such as most elements' outer s, or in no orbital, as between the atoms. At the Fermi level it is so large that the named shells are a poor description. Most metals' empty p shells aren't projected on, so their neighbours' counts and shares take in part of that weight."]}, "run_times": {"this_property": ["Our DFT code, r²SCAN single point with density of states, 2 runs (8 atoms, 10×10×10 k-mesh, 19×19×19 k-mesh for the density of states): 31 to 32 s each on 16 vCPUs (AMD EPYC).", "Of these, the runs added for the analysis of the shells (methods run: r²SCAN) used 8.5 vCPU-minutes.", "Of these, the runs added for the analysis of the Fermi level (methods run: r²SCAN) used 8.3 vCPU-minutes.", "A calculation may also rest on runs that weren't added for it."]}}